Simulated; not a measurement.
{"formula": "C3H6NNaO4", "space_group": "P2_1/c", "property": "orbital make-up of the electronic states", "method": {"name": "r²SCAN+rVV10, with Löwdin's projections of the states", "program": "our DFT code", "known_error": "In our tests on 61 crystals, our DFT code and VASP agreed within 0.05 eV on a centre and 1 point on a share nine times in ten, but another choice of orbitals often changes a share by 10 to 60% of itself, and typically moves a centre by 0.1 eV, or by 0.3 for an early metal's d and 0.7 for a metal's p."}, "notes": ["Our DFT code projects the states on free atoms' orbitals, made orthogonal by Löwdin's method, and our own script averages over energy, so counts and shares are approximate.", "A shell's centre is the mean energy of the middle 80% of its filled states, over all its element's atoms, and its marks are the means around their 10% and 90% points. Its count includes its share of the bonds, so a formally empty shell has one too.", "What a shell has below the lowest energy that is counted, as in the 2s bands of N, O and F, is left out, so its count can be short.", "Energies are from the valence-band top, and states are counted down to −12 eV. A shell may have gaps between its marks, so its centre is a mean and needn't be a level. Weight in a distant band can pull a mark far out, and the centre too.", "The shares of the highest filled and the lowest empty state are means over any states that are degenerate with them. Those within 0.3 eV can differ, since a flatter band nearby can outweigh that state.", "The rest of the states lies in shells that aren't named, such as most elements' outer s, or in no orbital, as between the atoms. Most metals' empty p shells aren't projected on, so their neighbours' counts and shares take in part of that weight.", "The remaining notes are on the crystal's structure and ground state.", "The gap in r²SCAN+rVV10 is typically 20 to 30% too narrow, by our tests."], "structure": {"cell": {"a": 13.457, "b": 6.081, "c": 6.346, "beta": 102.06}, "sites": [["Na", "4e", 0.1235, 0.1105, 0.1111], ["C", "4e", 0.2123, 0.6225, 0.0331], ["C", "4e", 0.3048, 0.7355, 0.5451], ["C", "4e", 0.4065, 0.6612, 0.0649], ["O", "4e", 0.0313, 0.0914, 0.7542], ["O", "4e", 0.1312, 0.7131, 0.0601], ["O", "4e", 0.2201, 0.0789, 0.4927], ["O", "4e", 0.3635, 0.1106, 0.0369], ["N", "4e", 0.2832, 0.5299, 0.5325], ["H", "4e", 0.0285, 0.6364, 0.8544], ["H", "4e", 0.0642, -0.0258, 0.6863], ["H", "4e", 0.3272, 0.2532, 0.0209], ["H", "4e", 0.4075, 0.5564, 0.9255], ["H", "4e", 0.4226, 0.5553, 0.2073], ["H", "4e", 0.4663, 0.7163, 0.5774]], "relaxed_in": "r²SCAN+rVV10", "starting_structure": "a measured one from the Crystallography Open Database"}, "values": {"filled_shells": {"C 2p": {"electrons_per_atom": 2.5, "centre_eV": -4.75, "lower_mark_eV": -8.5, "upper_mark_eV": -1.2}, "O 2p": {"electrons_per_atom": 4.8, "centre_eV": -3.39, "lower_mark_eV": -7.4, "upper_mark_eV": -0.6}, "N 2p": {"electrons_per_atom": 3.2, "centre_eV": -3.7, "lower_mark_eV": -7.4, "upper_mark_eV": -0.4}, "H 1s": {"electrons_per_atom": 0.5, "centre_eV": -5.3, "lower_mark_eV": -8.4, "upper_mark_eV": -2.9}}, "shares_within_0.3_eV_of_the_valence_band_top_percent": {"O 2p": 54, "C 2p": 24, "N 2p": 18, "H 1s": 3, "the rest": 2}, "shares_within_0.3_eV_of_the_conduction_band_bottom_percent": {"C 2p": 38, "N 2p": 31, "O 2p": 23, "H 1s": 3, "the rest": 4}, "shares_of_the_highest_filled_state_percent": {"O 2p": 51, "C 2p": 26, "N 2p": 18, "H 1s": 3, "the rest": 1}, "shares_of_the_lowest_empty_state_percent": {"N 2p": 35, "C 2p": 34, "O 2p": 22, "H 1s": 3, "the rest": 6}}, "ground_state": {"method": "r²SCAN+rVV10", "program": "our DFT code", "energy_above_hull_meV_per_atom": 217, "magnetic_order": "none"}, "notes_on_the_results": {"notes": ["The remaining notes are on the crystal's structure and ground state.", "Its volume ends 7% smaller than in the measured structure from which it began. The calculation leaves out thermal and zero-point expansion."]}, "run_times": {"this_property": ["Our DFT code, r²SCAN+rVV10 single point with density of states (60 atoms, 48 k-points, 405-point k-mesh for the density of states): 69 s on 16 vCPUs (AMD EPYC)."]}}